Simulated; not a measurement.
{"formula": "LaN", "space_group": "Fm-3m", "property": "refractive index and optical absorption", "method": {"name": "r²SCAN by independent particles, moved to HSE06's gap, without excitons, local fields, phonons or spin–orbit coupling", "program": "dft", "known_error": "In our tests on 54 crystals with direct gaps over 1.2 eV, it missed the refractive index measured below the gap by 3% on average, while Abbe numbers were about a quarter too high, and absorption near the edge was often only half the measured."}, "caution": "Some of these results are doubtful; see the notes after them.", "structure": {"cell": {"a": 5.305}, "sites": [["La", "4a", 0, 0, 0], ["N", "4b", 0.5, 0.5, 0.5]], "relaxed_in": "r²SCAN", "starting_structure": "a measured one from the Crystallography Open Database"}, "values": {"refractive_index_at_long_wavelengths": 3.13, "electronic_permittivity": 9.78, "refractive_index_at_589_nm": 2.64, "abbe_number": null, "onset_of_direct_absorption_at_1_per_μm_eV": 0.97, "onset_above_band_gap_eV": 0.18, "onset_of_direct_absorption_at_10_per_μm_eV": 1.09, "direct_absorption_at_589_nm_per_μm": 18, "efficiency_of_an_ideal_solar_cell_0.5_μm_thick_by_direct_absorption_percent": 23.2}, "ground_state": {"method": "r²SCAN", "program": "dft", "energy_above_hull_meV_per_atom": 0, "magnetic_order": "none"}, "notes_on_the_results": {"notes": ["Every transition is moved up by 0.58 eV, which makes the least direct gap 0.79 eV, as in HSE06. That is also its band gap.", "The transition across r²SCAN's least direct gap, at X, is forbidden or nearly so: its Kane energy 2|p|²/m is under 0.01 eV. The first transition at that point whose mean Kane energy is 1 eV or more lies 0.19 eV higher.", "Up to 8 eV, the mean ε₂, smoothed, has peaks of 6.7 at 1.2 eV and 7.6 at 5.8 eV.", "Light of 589 nm lies above the direct gap, so the index there is the real part of a complex one, which we haven't tested and which can change fast with the wavelength. The index doesn't rise from 656 nm to 486, where it is 2.72 and 2.54, so it has no Abbe number.", "Sunlight (AM1.5G) offers 55.4 mA/cm² above the band gap of 0.79 eV, of which a film 500 nm thick on a mirror, with no reflection at its front, absorbs 50.4. With only the radiative loss of a perfect absorber with that gap, a film's efficiency would be 23.2%. That is as uncertain as the absorption near the edge.", "The shift exceeds the gap that it corrects, so the strength of the absorption near the edge is uncertain. r²SCAN misplaces the f levels of La, so the transitions from or to them are unreliable.", "Spin–orbit coupling, which is left out, narrows the least direct gap by 0.14 eV, and may move the onsets by as much.", "The onsets share the error of HSE06's gap. In our tests on 27 semiconductors to which it gave under 1 eV, HSE06 missed the measured gap by 0.2 eV on average.", "The remaining notes are on the crystal's structure and ground state.", "Learned potentials relaxed some other structures of this formula and put them higher, and DFT didn't calculate them, so one may still be lower.", "In r²SCAN, a gap as narrow as this crystal's is often half the real one, or less."]}, "run_times": {"this_property": ["HSE06 single point with band energies, 2 runs (2 atoms, 7×7×7 k-mesh): 8 s (bands at 1 k-point) and 8 s (bands at 3 k-points) on 16 vCPUs (AMD EPYC).", "r²SCAN single point with independent-particle optics, 2 runs (2 atoms, 1,024 k-points): 3 s (1 k-point for the optics, 16 empty bands) and 8 s (21 empty bands) on 4 vCPUs (AMD EPYC).", "Together these used 5.0 vCPU-minutes."]}}